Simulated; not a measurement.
{"material": "amorphous Sn₅₈Ga₃₅In₇ oxide", "nominal_atomic_percent": {"Ga": 12.54, "In": 2.51, "O": 64.16, "Sn": 20.79}, "how_its_cells_were_made": "The learned potential PET-MAD-S 1.6 cooled 6 melts of about 100 atoms (starting temperature 3400 to 3800 K) at 75 to 83 K/ps, with its pressure corrected to DFT's, to 45% of their starting temperature, and then to 300 K in a few ps. VASP, in r²SCAN+rVV10 without spin, then relaxed each glass's atoms and volume at 0 K. Springs kept the hot anions from pairing. So fast a quench leaves more disorder than a real glass has, and the composition may really crystallise or unmix.", "cell": "Number 5 of 6. One cell's values scatter about the glass's.", "atoms_in_the_cell": {"Ga": 13, "In": 3, "O": 64, "Sn": 20}, "structure": {"method": "A learned potential's quench, last relaxed in r²SCAN+rVV10 by our DFT code.", "cubic_cell_side_angstrom": 10.779, "positions_angstrom": {"Ga": [[7.76, 6.93, 6.35], [2.29, 9.31, 2.68], [1.07, 6.46, 1.17], [8.66, 2.41, 9.07], [1.46, 8.98, 10.48], [8.04, 9.39, 2.56], [9.2, 6.2, 3.45], [5.33, 8.12, 3.39], [3.59, 5.99, 10.54], [5.95, 8.51, 7.41], [1.9, 6.97, 8.41], [2.95, 2.77, 7.03], [4.79, 9.0, 0.48]], "In": [[10.65, 0.68, 1.66], [8.77, 2.97, 4.31], [10.45, 8.74, 4.43]], "O": [[6.73, 8.33, 9.07], [7.02, 1.88, 3.08], [7.74, 6.2, 4.73], [6.99, 3.66, 5.23], [2.09, 0.29, 8.26], [4.65, 7.95, 5.06], [8.22, 10.37, 8.0], [7.99, 1.1, 10.19], [5.53, 10.47, 10.19], [2.63, 4.51, 6.25], [6.57, 0.73, 5.71], [9.39, 3.87, 8.11], [1.74, 8.86, 4.4], [1.97, 7.03, 10.33], [8.63, 0.03, 1.52], [4.51, 2.3, 4.9], [4.37, 1.65, 7.67], [3.21, 1.58, 10.43], [4.89, 4.03, 7.45], [6.11, 6.69, 2.62], [3.25, 9.42, 10.3], [5.92, 2.52, 0.33], [6.94, 2.57, 8.24], [4.22, 1.09, 2.45], [3.75, 10.62, 4.68], [2.49, 7.27, 6.56], [0.29, 5.12, 10.53], [9.25, 1.66, 5.89], [8.96, 7.06, 7.77], [9.31, 9.06, 10.09], [2.77, 5.72, 1.51], [1.91, 6.01, 4.06], [10.64, 5.52, 2.31], [0.89, 8.54, 8.7], [10.24, 6.75, 5.02], [2.49, 3.1, 2.74], [3.59, 6.19, 8.59], [6.73, 5.26, 9.52], [4.97, 4.1, 2.45], [6.37, 9.7, 3.38], [10.18, 9.56, 6.37], [9.17, 7.95, 2.83], [8.59, 3.39, 0.07], [6.0, 6.67, 7.04], [0.55, 2.42, 0.51], [0.57, 5.85, 7.76], [8.83, 6.38, 10.66], [9.63, 2.42, 2.44], [4.97, 7.17, 0.12], [8.25, 4.6, 2.88], [4.01, 4.16, 10.45], [1.75, 1.91, 5.76], [9.01, 10.25, 4.08], [4.36, 9.45, 7.46], [6.92, 8.78, 0.89], [0.73, 10.65, 10.75], [10.22, 1.45, 8.53], [10.53, 3.97, 5.43], [4.67, 5.29, 4.75], [1.53, 3.02, 8.21], [1.51, 0.26, 2.89], [4.02, 8.88, 2.22], [1.12, 8.37, 1.55], [7.31, 8.76, 6.13]], "Sn": [[5.58, 0.7, 3.91], [6.94, 6.92, 10.57], [4.06, 2.66, 1.17], [3.28, 4.91, 3.28], [9.73, 5.6, 9.04], [3.91, 0.11, 9.01], [9.78, 8.96, 8.21], [2.7, 1.51, 4.02], [10.75, 2.6, 6.9], [5.66, 3.68, 9.38], [5.9, 2.51, 6.46], [3.2, 9.02, 5.79], [10.18, 3.96, 1.14], [7.7, 1.92, 1.22], [8.37, 10.57, 5.98], [1.24, 1.5, 9.63], [7.55, 9.98, 10.0], [6.4, 5.01, 3.71], [0.95, 5.61, 5.73], [4.2, 5.82, 6.67]]}}, "density": {"method": "The volume that VASP's r²SCAN+rVV10 gave after the learned potential's quench.", "known_error": "It was 4% from the measured density (root mean square) in 45 oxide glasses and dense films.", "g_per_cm3": 6.16}, "thermal_conductivity": {"method": "Calculated by the harmonic theory of Allen and Feldman, in r²SCAN+rVV10 without spin, by our plane-wave PAW DFT code. That relaxed the cell's atoms again at its volume, to 0.003 eV/Å, and found its force constants by perturbation theory, at 500 eV and Γ. They were interpolated to 4×4×4 wavevectors, with the long-ranged forces of the Born charges. A mode's diffusivity sums its couplings to the others by the heat flux, and we gave that sum's delta function a Gaussian's standard deviation of 1.1 meV, which is four spacings of the lower half of the modes. The modes have Bose–Einstein statistics, and the structure is frozen at every temperature. Anharmonicity, the long free paths of sound waves, any electrons' heat and a film's interfaces are left out.", "known_error": "It usually reads low, and it failed its check on films. For about 55 bulk oxide glasses at room temperature, it gave a median 0.8 of the measured value, and 0.65 to 1.1 for eight in ten. About a quarter of those were measured as diffusivities, which we multiplied by our own heat capacities. For 19 oxide and nitride films the median was 0.8 too, but that range was 0.5 to 1.6, and it predicted the changes between one laboratory's films no better than assuming none. In–Zn and In–Ga–Zn oxides read 0.45 to 0.75, and no oxide of Hf or Zr could be checked. Other temperatures are nearly unchecked, and the cold values can be much lower still, as Si₃N₄'s was at 100 K.", "at_300_k_w_per_m_k": 0.832, "along_x_y_and_z_at_300_k_w_per_m_k": [0.822, 0.805, 0.87], "by_temperature_w_per_m_k": {"100 K": 0.446, "150 K": 0.597, "200 K": 0.703, "250 K": 0.779, "300 K": 0.832, "400 K": 0.899, "500 K": 0.936, "600 K": 0.958}}, "dielectric_response": {"method": "Perturbation theory in r²SCAN+rVV10 by our DFT code, on a shifted 2×2×2 mesh, with the ions' part from the harmonic modes at Γ. One soft mode can dominate that part in a cell.", "known_error": "These weren't themselves checked against measurements. In 356 oxide cells both constants were a median 2% above those of a method in VASP, whose static constant erred by about 25% against measured oxides. That one was 1.6 to 1.8 times too high for five of nine films with much La or Zr, and only 0.4 to 0.6 of the four highest measured constants, those of Nb₂O₅, SrTa₂O₆, LaLuO₃ and a bismuth borate.", "electronic_dielectric_constant": 4.1, "static_dielectric_constant": 12.8, "mean_born_charges_e": {"Ga": 3.07, "In": 3.31, "O": -2.04, "Sn": 4.04}}, "run_times": ["r²SCAN+rVV10 relaxation, perturbation theory with a field and Allen–Feldman sums in our DFT code (100 atoms): 620 s on 16 vCPUs (AMD EPYC)."]}